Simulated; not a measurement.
{"formula": "Mg5ZnO6", "space_group": "C2/m", "property": "point defect", "of": {"defect": "Li on Mg's site", "site": ["Mg", "4g", 0, 0.3346, 0]}, "method": {"name": "HSE06 supercell at one k-point, with the atoms held where r²SCAN left them after a search in PBEsol, and corrected for its size", "program": "VASP 6.6.1, with our DFT code for the band gap and the permittivities, and pydefect 0.10.1 for the correction", "known_error": "Only two deep acceptors' levels were checked, which were 0.06 and 0.13 eV deeper than measured; it binds localised holes less deeply than our study in r²SCAN, by up to 2 eV in the widest gaps."}, "notes": ["Only the nearest neighbours are listed, so longer bonds may be left out.", "The remaining notes are on the crystal's structure and ground state.", "The gap in r²SCAN is typically 20 to 30% too narrow, by our tests."], "caution": "Some of these results are doubtful; see the notes after them.", "values": {"host_band_gap_eV": 5.5, "stable_charges": [0, -1], "further_charges_may_be_stable": true, "transition_levels": [{"charges": "0/-1", "above_valence_band_eV": null, "below_conduction_band_eV": null}]}, "structure": {"cell": {"a": 5.164, "b": 8.94, "c": 5.163, "beta": 109.51}, "sites": [["Mg", "2a", 0, 0, 0], ["Mg", "4g", 0, 0.3346, 0], ["Mg", "4h", 0, 0.1669, 0.5], ["Zn", "2d", 0, 0.5, 0.5], ["O", "4i", 0.2467, 0, 0.7535], ["O", "8j", 0.2472, 0.1687, 0.2479]], "relaxed_in": "r²SCAN", "starting_structure": "a calculated one from the Alexandria database"}, "ground_state": {"method": "r²SCAN", "program": "our DFT code", "energy_above_hull_meV_per_atom": 15, "magnetic_order": "none"}, "notes_on_the_results": {"notes": ["Charges from +1 to −1 were calculated, in a supercell of 96 atoms whose images lie 10.3 Å apart. There, at one mean-value k-point, away from Γ, VASP relaxed eleven defect structures with PBEsol, and then, with r²SCAN, the best at each charge that the defect held. A relaxation stops, often at its first step in the second functional, once it is predicted to gain under 4 meV more in the first or 8 meV in the second, and that gain is counted. One that runs out of steps may have up to 50 meV left. The size correction (after Kumagai and Oba) uses a static permittivity of 11.3 to 11.4 by axis. Of three sites it is on the one that is lowest at a charge of −1, by 0.00 and 0.03 eV in PBEsol. Its other charges were started only there, and on another site its levels may differ.", "VASP then ran HSE06 on two of the defect's structures and on the perfect cell, with the atoms held. Those are the states that were stable in r²SCAN or might become so, and the hybrid hasn't tested any other charge. The valence-band top is the perfect cell's highest level, moved by r²SCAN's step from its k-point to the true top, and the gap of 5.5 eV is HSE06's by our DFT code.", "As the Fermi level rises through the gap, the defect's charge goes from 0 to −1. (0/−1) isn't settled: at a charge of 0, the study in r²SCAN, with self-interaction taken out, traps its hole, and the hybrid binds it less than that study does, and by under 0.6 eV if at all, on a structure from that study. It isn't known whether the defect can turn positive.", "Counting from the valence-band top, the study from r²SCAN's energies, in the same gap, has (0/−1) at 1.12 eV. That study's energy at a charge of 0 isn't plain r²SCAN's, whose self-interaction tends to spread a carrier. The trapped hole's energy is taken from its orbital, as calculated in the same structure without that carrier.", "At a charge of −1, it has 6 O at 2.12 to 2.20 Å, where Mg had 6 O at 2.10 Å.", "With self-interaction taken out, the study in r²SCAN traps a hole 1.12 eV from the valence-band top, at a charge of 0. Methods can differ by half an eV or more on such a carrier, even on one structure.", "These further numbers aren't settled. A state at a charge of 0 isn't counted, since a carrier is bound less than in r²SCAN with its self-interaction taken out. If it is counted, then by HSE06's own states, at 0 and −1, (0/−1) lies 0.37 eV above the valence-band top.", "No starting structure put a second hole into the first one's distortion, so a state with two may lie lower than any here, which would deepen its level or add one.", "HSE06 often makes so wide a gap too narrow, by a few tenths of an eV or, in the widest, by over 2 eV, so levels may lie further from one edge or both than is given, and one just inside the true gap may be missed."]}, "run_times": {"this_property": ["Our DFT code, r²SCAN single point (12 atoms, 84 k-points): 6 s on 4 vCPUs (AMD EPYC).", "Our DFT code, HSE06 single point with band energies (12 atoms, 60 k-points, bands at 2 k-points): 35 s on 16 vCPUs (AMD EPYC).", "Our DFT code, r²SCAN single point with band energies (12 atoms, 192 k-points, bands at 4 k-points): 11 s on 4 vCPUs (AMD EPYC).", "Our DFT code, r²SCAN DFPT Γ-point phonons, permittivity and Born charges with their ground state (12 atoms, 84 k-points, further k-points of its own for the field's response): 22 s on 16 vCPUs (AMD EPYC).", "pydefect, finite-size charge corrections, 17 runs: 2 to 4 s each on 4 vCPUs, summing to 38 s.", "Its runs, timed or not, include those on the perfect crystal, and the semilocal search for the defect's structures."]}}